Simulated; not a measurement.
{"formula": "La2HAsO", "space_group": "I-4m2", "property": "relaxed structure and formation energy", "method": {"name": "r²SCAN", "program": "dft", "known_error": "On compounds other than oxides and halides in our tests, it missed measured formation enthalpies by 0.06 eV per atom and volumes by 1.6% on average. Its competing phases and elements may have used any of our builds. Put on one zero, their energies agreed within 0.13 meV per atom in nine of ten, but about one magnetic run in fifty ended in another state."}, "notes": ["A learned potential took the relaxation's first steps, and DFT finished it. No distortion of lower symmetry was looked for, except any that an order of spins or orbitals brings, so the crystal may be unstable against one.", "The hull is built from a list of measured and predicted phases of these elements, in the same method. Most of those were relaxed by a learned potential and then loosely by DFT, which in a few left the potential's cell as it was.", "The formation energy leaves out zero-point energy, which matters with so much hydrogen.", "Our list of phases has no other structure of this formula, so none was compared."], "caution": "Some of these results are doubtful; see the notes after them.", "structure": {"cell": {"a": 3.912, "c": 12.716}, "sites": [["La", "4e", 0, 0, 0.3603], ["H", "2c", 0, 0.5, 0.25], ["As", "2a", 0, 0, 0], ["O", "2d", 0, 0.5, 0.75]], "relaxed_in": "r²SCAN", "before_relaxation": {"source": "a calculated one from the Alexandria database", "space_group": "I-4m2", "cell": {"a": 3.916, "c": 12.752}, "sites": [["La", "4e", 0, 0, 0.36], ["H", "2c", 0, 0.5, 0.25], ["As", "2a", 0, 0, 0], ["O", "2d", 0, 0.5, 0.75]]}}, "values": {"formation_energy_eV_per_atom": -2.128, "energy_above_hull_meV_per_atom": 52, "cohesive_energy_eV_per_atom": 5.31, "band_gap_eV": 0.24, "gap_is_direct": true, "least_direct_gap_eV": 0.24, "density_g_per_cm3": 6.31, "volume_Å3_per_atom": 19.46, "magnetic_order": "none", "dimensions_of_bonding": 3, "is_polar": false, "nearest_neighbours_Å": {"La–H": 2.41, "La–O": 2.41, "La–As": 3.29}, "neighbours": {"La": "2 H at 2.41 Å, 2 O at 2.41 Å (O–La–O 109°), 4 As at 3.29 Å and 1 La at 3.55 Å [LaH₂O₂As₄ square antiprism]", "H": "4 La at 2.41 Å", "As": "8 La at 3.29 Å", "O": "4 La at 2.41 Å"}, "lowest_mixture_of_other_formulas": [{"formula": "LaHO", "space_group": "Pnma", "share_of_atoms": 0.6, "formation_energy_eV_per_atom": -2.408, "structure_is_from": "our own calculations"}, {"formula": "LaAs", "space_group": "Fm-3m", "share_of_atoms": 0.4, "formation_energy_eV_per_atom": -1.838, "structure_is_from": "the Materials Project"}], "energy_above_that_mixture_meV_per_atom": 52}, "notes_on_the_results": {"notes": ["With a gap as narrow as this crystal's, r²SCAN can put the wrong valley lowest, as it does in Ge.", "Through its 2 H, 4 As and 2 O, La shares faces with 5 La, edges with 8 La, and corners with 8 La.", "The formation energy is relative to double hcp La, H₂ molecules, black As (not its usual form) and O₂ molecules.", "No moments survive from a start with parallel spins.", "The band gap is direct, at the zone-boundary point k = (0, 0, 1). Here k is in the reciprocal axes of the conventional cell.", "In r²SCAN, a gap as narrow as this crystal's is often half the real one, or less."]}, "run_times": {"relaxation_and_ground_state": ["The learned potential PET-MAD, first guess at the structure, which DFT may not use (5 atoms): 14 s on 4 vCPUs (Intel Xeon).", "r²SCAN single point, 3 runs (5 atoms): from 8 s (100 k-points, spin-polarised) to 12 s (512 k-points) on 4 vCPUs (Intel Xeon), summing to 31 s.", "r²SCAN relaxation (5 atoms, 243 k-points, 5 steps): 13 s on 4 vCPUs (Intel Xeon).", "r²SCAN single point with band energies, 4 runs (5 atoms, 243 k-points): from 8 s (bands at 1 k-point) to 21 s (bands at 127 k-points) on 4 vCPUs (Intel Xeon), summing to 53 s.", "Together these used 7.4 vCPU-minutes."]}}